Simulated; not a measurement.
{"fragment": "Ru(dmbd)(CO)3", "formula": "RuC9H10O3", "covered_by": "NH*, 6 in the cell, or 3.8 a nm²", "abbreviations": {"dmbd": "2,3-dimethylbutadiene, C6H10"}, "face": "Ru(0001)", "about": "Part of a network of reactions for the thermal atomic layer deposition of Ru on itself. The slab was cut from the crystal at rev-vdW-DF2's lattice (a = 2.711, c = 4.276 Å), and is 6.4 Å thick, with its lowest 50% of atoms held. In rev-vdW-DF2's tests of this slab with Cl, CO and an adatom, a finer k-mesh than the energies' moved an energy of adsorption by up to 0.01 eV (0.5%), a wider cell (where the site was the same) by 0.01 eV (0.6%), and more held layers by 0.07 eV (3.3%), where the percentages are of those energies' mean size.", "method": "Plane-wave PAW DFT in our DFT code. rev-vdW-DF2 made the structures and vibrations, from starts that learned potentials proposed, and r²SCAN+rVV10, optB88-vdW and RPBE are single points on those structures. optB88-vdW is close kin to rev-vdW-DF2, so their agreement shows little. RPBE has no dispersion, so it binds large fragments too weakly, to the slab and to each other. A star marks what is adsorbed. Energies are electronic, with no zero-point energy unless they say so. PET-MAD ran with D3 dispersion. The slab is Ru100, with its lowest 50 atoms held, in a cell of 1.59 nm² by 25 Å, with a dipole correction. Its k-mesh is 2×2 shifted for structures and 3×3 shifted for energies, which are extrapolated from a Gaussian smearing of 0.2 eV. Each energy had a search for lower electronic states. rev-vdW-DF2's also tested for a magnet, and the other methods have spin only where it found one. In a bond or a structure the slab's atoms are marked (s) and the layer's (l), and z is from the slab's highest atom under the layer alone. Atoms count as bonded within 1.22 times the sum of their covalent radii plus 0.1 Å, and hollows of different stacking aren't told apart. Wavenumbers are with the slab held still, so by the reduced mass the stretch of a bond to one of its atoms is too low, by up to about half where that atom is much the lighter. The layer is held still too, so the stretch of a heavy atom's bond to one of its light atoms can be several times too low. The layer's copies are spectators, and whatever the equation names is added to them. Every structure has that same count, which stay whole on the slab but are arranged anew, and its energy is taken against the layer alone, as its own search arranged it, which needn't be the lowest way. What is added can squeeze the spectators into the rest of a small cell, which can cost more than on a wide face at this coverage. Only a metal atom that is added, bare or in a complex, may bond to spectators, and not if one of its ligands is their like. Any other bond to one counts as another species, and so as another step. Whether such a layer would form, or last at a process's temperature, isn't tested here.", "the_layer_alone_in_rev-vdW-DF2": {"copies_by_their_bonds": {"N to 3 Ru": 6}}, "known_errors": ["Against 9 binding energies of H, O and small molecules on Ru, Rh and Ir, derived from measurements, the mean absolute error was 0.33 eV (29% of the mean size) in rev-vdW-DF2, 0.49 (43%) in r²SCAN+rVV10, 0.33 (29%) in optB88-vdW and 0.29 (25%) in RPBE. In rev-vdW-DF2, all of them were too strong. RPBE's error is mostly that of NH₃ and two alkanes, which it binds too weakly or not at all. In rev-vdW-DF2, 7 differences between them of over 0.2 eV (0.61 on average) were 25% off, and 100% had the right sign. So rev-vdW-DF2 missed our pass mark (0.2 eV and 25%, with differences under 50% off and 85% right in sign). Trends between faces are barely tested. No measured case had a halogen, a precursor or a large ligand, or was on Mo or a compound.", "In all 26 whole reactions that were checked against tabulated enthalpies (of metal halides, carbonyls and RuO₄), all four methods put the way from the gaseous precursor to the film too far uphill, by a mean 1.6 to 1.9 eV a molecule (47% to 57% of the mean size). Their spread doesn't show this error, and how it's shared among the steps is unknown.", "That check is of clean faces. Among spectators only two values were checked, water's binding among O on Ru and CO's barrier to burning among O on Rh (with 0.44 of a layer, against the measured 0.5), and the mean absolute error was 0.18 eV (20% of the mean size) in rev-vdW-DF2, 0.33 (37%) in r²SCAN+rVV10, 0.18 (21%) in optB88-vdW and 0.27 (30%) in RPBE. These are too few for a pass.", "A lower arrangement may exist. A fragment that is no step's reactant has seldom had such a start.", "Of 161 random states and tops on covered faces, a search twice as long from another seed found one lower by over 0.1 eV for 29 (18%), by 1.12 eV at most, and only a higher one for 25. It found one for 1 of the 2 that had none.", "In 14 random cases with no spin in the narrower cells, VASP's r²SCAN+rVV10 gave the saddles' heights over their two ends within 0.008 eV of this program's on average (1.0% of their mean size), and 0.04 eV at worst."], "search": "The learned potential PET-MAD relaxed 56 starts, and then 32 changes to the lowest. The starts brought the free molecule down onto the layer or into a hole in it, or took its poses from the clean face, so a lower form may lie behind a barrier. Some were set aside, as it broke up (2 starts). Another learned potential relaxed the lowest again. DFT relaxed 4 of the proposed structures.", "reaction": "Ru(dmbd)(CO)3(g) → Ru(dmbd)(CO)3*", "its_energy_eV": {"covered": {"rev-vdW-DF2": -3.13, "r²SCAN+rVV10": -3.72, "optB88-vdW": -2.99, "RPBE": -0.08, "range": "3.64 eV, 147% of their mean size (0.73 eV without RPBE)", "signs": "agree"}, "clean": {"rev-vdW-DF2": -3.77, "r²SCAN+rVV10": -4.39, "optB88-vdW": -3.63, "RPBE": -0.92}}, "rise_from_the_clean_face_eV": {"rev-vdW-DF2": 0.64, "r²SCAN+rVV10": 0.66, "optB88-vdW": 0.64, "RPBE": 0.84, "range": "0.20 eV, 29% of their mean size (0.02 eV without RPBE)", "signs": "agree"}, "entrance": "PET-MAD pressed the molecule through the layer onto the slab and lifted it off in several ways, and DFT relaxed only the highest point of the lowest one or two, with the height of its centre held and springs that keep its bonds from stretching far, which can raise it. A point whose layer then moved by over 0.8 Å is passed over, so the easiest way in may be lower. It lay 3.5 Å from the slab, and at -0.37 eV against the free molecule in rev-vdW-DF2. So no clear barrier over the gas was seen, but the potential may hide one further in.", "in_rev-vdW-DF2": {"bonded": "Ru to 3 Ru; C to 1 Ru (×2); C to 3 Ru; C to 2 Ru; O to 1 Ru", "bonded_on_the_clean_face": "Ru to 3 Ru; C to 1 Ru (×2); C to 3 Ru; C to 2 Ru; O to 1 Ru", "bonds_to_the_slab_Å": {"Ru1–Ru(s)": [2.62, 2.69, 2.75], "C11–Ru(s)": [2.23], "C18–Ru(s)": [2.0, 2.03, 2.25], "C20–Ru(s)": [2.05, 2.46], "O21–Ru(s)": [2.32], "C22–Ru(s)": [2.12]}, "own_bonds_Å": {"Ru1–C2": 2.21, "Ru1–C5": 2.2, "C2–C5": 1.42, "C5–C6": 1.51, "Ru1–C10": 2.37, "C5–C10": 1.44, "C10–C11": 1.48, "C10–C14": 1.51, "Ru1–O19": 2.29, "C18–O19": 1.24, "Ru1–C20": 1.95, "C20–O21": 1.23, "Ru1–C22": 2.04, "C22–O23": 1.18}, "bader_charge_e": -1.18, "bader_charges_e": {"Ru1": 0.67, "C2": -0.14, "C5": -0.06, "C6": 0.03, "C10": -0.08, "C11": -0.17, "C14": 0.03, "C18": 0.43, "O19": -1.09, "C20": 0.56, "O21": -1.12, "C22": 0.77, "O23": -1.12}, "work_function_eV": {"the_layer_alone": 4.18, "with_it": 4.21}, "wavenumbers_cm-1": "57 70 76 89 110 131 154 161 174 201 211 224 228 245 254 269 295 299 320 348 378 389 397 409 410 432 460 467 484 493 528 544 577 610 706 737 870 878 931 966 988 1004 1014 1024 1163 1186 1304 1350 1360 1370 1388 1412 1424 1433 1447 1461 1466 1510 1777 2882 2902 2922 2935 2969 2993 3020 3043 3073 3126", "to_the_nearest_spectators_Å": ["O23–H(l) 2.22", "C18–N(l) 2.77", "O21–N(l) 2.94"], "structure_Å": "Ru1 0.00 0.00 2.09; C2 -0.22 -0.13 4.28; H3 -0.95 0.52 4.77; H4 0.81 -0.02 4.63; C5 -0.69 -1.34 3.69; C6 -2.15 -1.70 3.78; H7 -2.58 -2.01 2.82; H8 -2.74 -0.85 4.15; H9 -2.28 -2.54 4.49; C10 0.24 -2.18 2.97; C11 -0.23 -3.30 2.14; H12 0.41 -4.19 2.29; H13 -1.28 -3.58 2.31; C14 1.67 -2.35 3.44; H15 1.72 -3.26 4.06; H16 2.06 -1.51 4.02; H17 2.35 -2.51 2.58; C18 2.48 0.09 1.28; O19 2.24 0.30 2.48; C20 -1.86 0.42 1.69; O21 -2.76 1.15 2.12; C22 0.09 2.03 2.12; O23 0.17 2.86 2.96; Ru(s) 1.22 -0.58 -0.16; Ru(s) -0.10 1.81 0.02; Ru(s) -1.50 -0.57 -0.07; Ru(s) -0.14 -2.92 -0.05; Ru(s) 3.90 -0.54 0.02; Ru(s) 2.59 1.87 -0.10; Ru(s) -2.84 1.78 -0.11; H(l) 0.01 4.92 2.15; N(l) 5.24 0.32 1.24; N(l) -5.41 0.31 1.15"}, "doubts": ["Some of these results are doubtful; see the notes after them."], "notes_on_the_results": {"doubts": ["Ru(dmbd)(CO)3* has a ligand that touches its Ru only by another atom than the usual C, which is 2.61 Å away.", "Ru(dmbd)(CO)3* on the clean face has a ligand that touches its Ru only by another atom than the usual C, which is 2.70 Å away.", "In rev-vdW-DF2 1 of 4 starts of Ru(dmbd)(CO)3* on the clean face didn't stay as they were. The lowest of those became Ru(dmbd)(CO)2* + CO*, 0.15 eV above the given state, which may be short-lived."]}, "run_times": ["a search for a fragment's layers with the learned potential PET-MAD (162 atoms): 2,599 s on 16 vCPUs (AMD EPYC).", "anneals by molecular dynamics, and relaxations with a learned potential, and not DFT (112 atoms): 93 s on one shared H100.", "relaxations with a learned potential, and not DFT, 2 runs (112 to 135 atoms): 1 s each on one shared H100.", "rev-vdW-DF2 relaxation of a slab in our DFT code, 8 runs (112 to 135 atoms): 84 to 783 s each on 16 vCPUs (AMD EPYC).", "rev-vdW-DF2 single point on a slab in our DFT code, with a search for lower electronic states, 7 runs (112 to 135 atoms): 97 to 2,037 s each on 16 vCPUs (AMD EPYC).", "a search for a fragment's poses with the learned potential PET-MAD (123 atoms): 978 s on 16 vCPUs (AMD EPYC).", "a search for a fragment's poses among spectators with the learned potential PET-MAD, 2 runs (135 atoms): 1,203 to 1,207 s each on 16 vCPUs (AMD EPYC).", "r²SCAN+rVV10 single point on a slab in our DFT code, with a search for lower electronic states, 4 runs (112 to 135 atoms): 444 to 659 s each on 16 vCPUs (AMD EPYC).", "optB88-vdW single point on a slab in our DFT code, with a search for lower electronic states, 4 runs (112 to 135 atoms): 145 to 199 s each on 16 vCPUs (AMD EPYC).", "RPBE single point on a slab in our DFT code, with a search for lower electronic states, 4 runs (112 to 135 atoms): 116 to 168 s each on 16 vCPUs (AMD EPYC).", "rev-vdW-DF2 force constants of an adsorbate by finite differences in our DFT code, 4 runs (135 atoms): 1,638 to 1,871 s each on 16 vCPUs (AMD EPYC).", "rev-vdW-DF2 relaxation with a molecule's height held in our DFT code, with the learned potential PET-MAD choosing the steps, 2 runs (135 atoms): 681 to 790 s each on 16 vCPUs (AMD EPYC).", "a run of our DFT code that needed more memory (135 atoms): 474 s on 16 vCPUs (AMD EPYC).", "rev-vdW-DF2 single point on a slab in our DFT code, with a search for lower electronic states (135 atoms): 923 s on 32 vCPUs (AMD EPYC)."]}